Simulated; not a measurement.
{"formula": "La2Ni4SnSb3", "space_group": "P-4m2", "property": "surface energy and work function", "of": {"face": "(1 0 0)", "terminations": ["LaNi2Sb2, with LaNi2SnSb at 2.23 Å beneath it as cut", "LaNi2SnSb, with LaNi2Sb2 at 2.23 Å beneath it as cut"]}, "method": {"name": "r²SCAN on a slab", "program": "dft", "known_error": "In our r²SCAN tests, work functions were 0.2 eV too low on average and up to 0.7 (37 faces of 16 crystals), and five elements' mean surface energies within 21% of measurement; compounds' are untested."}, "notes": ["The slab has no spin, so any moment that Ni would take up at the face is left out.", "The surface stress is rough: in our test on one face of a metal, it went from 0.8 to 1.9 N/m with the mesh and the thickness.", "The cut breaks 13.3 La–Ni (3.29 to 3.44 Å), 11.0 La–Sb (3.35 to 3.46 Å), 6.6 Ni–Sb (2.56 to 2.57 Å), 4.4 Sn–Sb (3.15 Å), 2.2 La–Sn (3.46 Å) and 2.2 Ni–Sn (2.56 Å) bonds per nm², besides 4.4 Ni–Ni (3.15 Å) contacts, for the two new faces together.", "The slab's two sides differ, so its energy and stress are their means, and any pair of numbers is in the order of the terminations.", "The slab is bare and stoichiometric. A learned potential (PET-OMat) chose its cut and starting positions, from which r²SCAN relaxed it, with its middle held. A reconstruction may have been missed, and no other thickness was tried.", "The values leave out spin–orbit coupling."], "structure": {"cell": {"a": 4.451, "c": 10.166}, "sites": [["La", "2g", 0, 0.5, 0.2388], ["Ni", "1a", 0, 0, 0], ["Ni", "1b", 0.5, 0.5, 0], ["Ni", "2g", 0, 0.5, 0.6252], ["Sn", "1c", 0.5, 0.5, 0.5], ["Sb", "1d", 0, 0, 0.5], ["Sb", "2g", 0, 0.5, 0.8742]], "relaxed_in": "r²SCAN", "starting_structure": "a calculated one from the Alexandria database", "slab": {"atoms": 30, "thickness_A": 13.4, "surface_cell": {"a": 4.45, "b": 10.17, "gamma": 90.0}}}, "values": {"mean_surface_energy_J_per_m2": 0.96, "work_function_eV": [3.96, 3.98], "mean_tensile_surface_stress_averaged_over_directions_N_per_m": 2.1, "outer_atoms_move_out_from_slab_middle_A": [{"La": -0.19, "Ni": {"least": -0.44, "greatest": -0.05}, "Sb": 0.2}, {"La": -0.17, "Ni": {"least": -0.43, "greatest": -0.08}, "Sn": 0.3, "Sb": 0.17}]}, "ground_state": {"method": "r²SCAN", "program": "dft", "energy_above_hull_meV_per_atom": 6, "magnetic_order": "none"}, "run_times": {"this_property": ["The learned potential PET-OMat, first guess at the structure, which DFT may not use (10 atoms): 11 s on 4 vCPUs (AMD EPYC).", "The learned potential PET-OMat, screening and relaxations of candidate slabs, 3 runs (at most 112 atoms): from 31 s (1 face) to 4.7 min (13 faces) on 16 vCPUs (AMD EPYC), summing to 6.1 min.", "r²SCAN relaxation in a fixed cell, 3 runs (cell with vacuum): from 55 s (20 atoms, 81 k-points, 4 steps) to 2.2 min (40 atoms, 24 k-points, 8 steps) on 16 vCPUs, summing to 4.2 min.", "r²SCAN single point, 6 runs: from 13 s (10 atoms, 1,183 k-points) to 4.2 min (10 atoms, 1,125 k-points) on 16 vCPUs, summing to 11 min.", "Together these used 5.6 vCPU-hours.", "These runs were for 3 cuts of its faces together."]}}